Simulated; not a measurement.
{"formula": "GdMn3V4O12", "space_group": "R-3", "property": "lattice thermal conductivity", "of": {"temperature_K": 300}, "method": {"name": "harmonic phonons by finite displacements in r²SCAN+U", "program": "Our DFT code for the forces and phonopy 4.13 for the interpolation, with our own scripts for the force constants and sums", "known_error": "In our tests of r²SCAN, 11 of 136 crystals with a measured structure had an imaginary mode, and in 7 crystals whose lowest mode was at 20i to 73i cm⁻¹, VASP's lay within 9 cm⁻¹ of it."}, "notes": ["Those differ slightly, which adds to the error of any difference between the runs, and can by itself fail a check.", "The remaining notes are on the crystal's structure and ground state.", "The crystal's structure is within 0.1 Å of space group Im-3.", "In our tests on oxides, the gap in r²SCAN with a U missed measured ones by 0.5 eV on average, and was about as often too wide as too narrow.", "r²SCAN+U can choose the wrong magnetic order, or give one to a crystal that really has none.", "With a U, an order of the d orbitals can distort a crystal far more than it really does."], "caution": "Some of these results are doubtful; see the notes after them.", "structure": {"cell": {"a": 10.535, "c": 6.441}, "sites": [["Gd", "3a", 0, 0, 0], ["Mn", "9e", 0.5, 0, 0], ["V", "3b", 0, 0, 0.5], ["V", "9d", 0.5, 0, 0.5], ["O", "18f", 0.0158, 0.1588, 0.6824], ["O", "18f", 0.0442, 0.2627, 0.0828]], "relaxed_in": "r²SCAN+U (U = 1.7 eV on Mn and 1 eV on V)", "starting_structure": "a calculated one from the Open Quantum Materials Database"}, "values": {"conductivity_W_per_m_K": null}, "ground_state": {"method": "r²SCAN+U", "program": "our DFT code", "energy_above_hull_meV_per_atom": 40, "magnetic_order": "ferromagnetic"}, "notes_on_the_results": {"notes": ["No conductivity was calculated, since the Boltzmann equation needs every phonon to be real.", "There are imaginary modes at 2 of the 4 wavevectors that were calculated. The lowest calculated mode is 355i cm⁻¹ at Γ. It has 100% of its kinetic energy on O. O moves furthest. So the crystal, as calculated, would distort at 0 K.", "In a magnet with a gap, an imaginary mode of over half the spectrum's highest frequency may mean that the electrons' calculated state is itself unstable, or nearly so, to another order of charges or orbitals. Its size may then be far off, and it needn't show that the real crystal distorts.", "Its d or f orbitals are ordered, and how its modes split depends on which of their states the search found.", "The remaining notes are on the crystal's structure and ground state.", "The crystal's relaxation began in space group Im-3 with 20 atoms in the primitive cell, and didn't keep that symmetry."]}, "run_times": {"this_property": ["Our DFT code, r²SCAN+U single point, 100 runs (spin-polarised): from 23 s (20 atoms, 256 k-points) to 5.4 min (40 atoms, 128 k-points) on 16 vCPUs, summing to 5.6 h.", "Our DFT code, PBEsol+U single point (20 atoms, 54 k-points, spin-polarised): 9 s on 16 vCPUs (Intel Xeon).", "Our DFT code, PBEsol+U single point, 11 runs (20 atoms, spin-polarised): from 6 s (3×3×3 k-mesh, light settings) to 2.9 min (54 k-points) on 4 vCPUs, summing to 8.6 min.", "Our DFT code, PBEsol+U search for the lowest filling of the orbitals, 2 runs (20 atoms, 3×3×3 k-mesh, spin-polarised, light settings): 23 s to 3.8 min each on 4 vCPUs (AMD EPYC).", "Our DFT code, PBEsol+U relaxation, 2 runs (20 atoms, spin-polarised): 19 s (8×8×8 k-mesh, 2 steps) and 30 s (5×5×5 k-mesh, 7 steps) on 16 vCPUs.", "Our DFT code, PBEsol+U single point (20 atoms, 3×3×3 k-mesh, spin-polarised, light settings): 42 s on 4 vCPUs (Intel Xeon 6975P-C).", "Our DFT code, PBEsol+U single point with band energies, 3 runs (20 atoms, 8×8×8 k-mesh, spin-polarised): from 17 s (bands at 3 k-points) to 76 s (bands at 172 k-points) on 16 vCPUs, summing to 2.8 min.", "phonopy, phonon spectrum and thermal properties from given force constants (20 atoms): 3 s on 4 vCPUs (AMD EPYC).", "phonopy, phonon density of states from given force constants (20 atoms): 3 s on 4 vCPUs (AMD EPYC).", "Together these used 91 vCPU-hours."]}}